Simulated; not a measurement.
{"formula": "Mg2HfTiN4", "space_group": "P2/m", "property": "elastic stiffness", "method": {"name": "r²SCAN, from the stresses under strains of about 1% with the atoms relaxed, at 0 K", "program": "dft", "known_error": "In our tests of r²SCAN on semiconductors and insulators without moments, the bulk modulus was typically 6% from the measured one (167 crystals), and the shear modulus 4%, mostly too high (57)."}, "notes": ["The constants are the independent ones, in Voigt's notation, with x along a and y in the plane of a and b.", "The first three moduli are a polycrystal's, as Hill's means of Reuss's and Voigt's bounds, and they give the sound speeds and the Debye temperature. The hydrostatic bulk modulus is a single crystal's, in the limit of zero pressure. The minimum conductivity is Cahill's estimate of what vibrations alone would carry in the same solid fully disordered, at high temperature, and isn't the crystal's.", "An elastically stable crystal can still have unstable vibrations.", "The values leave out spin–orbit coupling."], "values": {"bulk_modulus_GPa": 206, "shear_modulus_GPa": 156, "young_modulus_GPa": 373, "poisson_ratio": 0.2, "elastically_stable": true, "elastic_constants_GPa": {"C11": 483, "C12": 102, "C13": 69.9, "C22": 479, "C23": 71.0, "C33": 411, "C44": 120, "C55": 121, "C66": 191, "C15": 26.3, "C25": -27.2, "C35": -0.4, "C46": -28.3}, "density_g_per_cm3": 6.54, "hydrostatic_bulk_modulus_GPa": 205, "bulk_modulus_bounds_GPa": [205, 207], "shear_modulus_bounds_GPa": [150, 162], "universal_anisotropy_index": 0.41, "bulk_over_shear_modulus": 1.32, "young_moduli_along_x_y_z_GPa": [446, 441, 394], "linear_compressibilities_along_x_y_z_per_TPa": [1.47, 1.49, 1.93], "longitudinal_sound_speed_km_per_s": 7.95, "transverse_sound_speed_km_per_s": 4.88, "mean_sound_speed_km_per_s": 5.39, "debye_temperature_K": 733, "minimum_lattice_thermal_conductivity_W_per_m_K": 2.1}, "structure": {"cell": {"a": 5.363, "b": 3.103, "c": 5.36, "beta": 109.45}, "sites": [["Mg", "1a", 0, 0, 0], ["Mg", "1e", 0.5, 0.5, 0], ["Hf", "1f", 0, 0.5, 0.5], ["Ti", "1g", 0.5, 0, 0.5], ["N", "2m", 0.2532, 0, 0.7356], ["N", "2n", 0.2639, 0.5, 0.2685]], "relaxed_in": "r²SCAN", "starting_structure": "a calculated one from the Alexandria database"}, "ground_state": {"method": "r²SCAN", "program": "dft", "energy_above_hull_meV_per_atom": 30, "magnetic_order": "none"}, "notes_on_the_results": {"notes": ["The remaining notes are on the crystal's structure and ground state.", "At its size, the gap in r²SCAN is typically 20 to 40% too narrow, by our tests, and can be under half the real one."]}, "run_times": {"this_property": ["r²SCAN relaxation in a fixed cell for the elastic constants, 8 runs (8 atoms, 616 k-points, 3 steps): 11 to 27 s each on 16 vCPUs (AMD EPYC), summing to 2.3 min."]}}